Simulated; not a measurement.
{"formula": "AgAsOS", "space_group": "P2_1", "property": "band gap under pressure", "method": {"name": "r²SCAN, from cells of slightly less and more volume with the shape and atoms relaxed, at 0 K", "program": "dft", "known_error": "In our tests of r²SCAN on nine mostly stiff crystals without moments, the gap's dE/d ln V was on average 1.0 eV from the measured one and its dE/dP 7 meV per GPa, though a soft crystal's error per GPa can be many times that."}, "notes": ["The remaining notes are on the crystal's structure and ground state.", "r²SCAN puts Cu's and Ag's filled d levels too high, so such a compound's gap is typically 0.6 to 1.1 eV too narrow, and can close."], "caution": "Some of these results are doubtful; see the notes after them.", "values": {"gap_slope_with_pressure_meV_per_GPa": -184, "gap_slope_with_log_volume_eV": 2.93, "least_direct_gap_slope_with_log_volume_eV": null, "hydrostatic_bulk_modulus_GPa": 15.9}, "structure": {"cell": {"a": 6.328, "b": 4.58, "c": 11.564, "beta": 98.45}, "sites": [["Ag", "2a", 0.028, 0, 0.2024], ["Ag", "2a", 0.3717, 0.6631, 0.9495], ["As", "2a", 0.1645, 0.3381, 0.4767], ["As", "2a", 0.4237, 0.051, 0.7129], ["O", "2a", 0.0827, 0.9628, 0.4762], ["O", "2a", 0.3302, 0.3524, 0.6156], ["S", "2a", 0.1303, 0.9922, 0.8013], ["S", "2a", 0.3861, 0.8477, 0.1513]], "relaxed_in": "r²SCAN", "starting_structure": "a calculated one from the Open Quantum Materials Database"}, "ground_state": {"method": "r²SCAN", "program": "dft", "energy_above_hull_meV_per_atom": 46, "band_gap_eV": 2.12, "magnetic_order": "none"}, "notes_on_the_results": {"notes": ["With 2% less and more volume (steps of 0.02 in ln V), and the shape and atoms relaxed, the pressure changes by +0.33 and −0.31 GPa, which is a bulk modulus of 15.9 GPa. Each 1% of volume changes a by −0.27%, b by 0.17% and c by 1.31%, and the angles too.", "The r²SCAN gap changes by −58 meV when squeezed and by +59 meV when stretched, so dE/d ln V is 2.93 eV and dE/dP is −183.7 meV per GPa.", "The least direct gap changes by −64 meV when squeezed and by +52 meV when stretched. Those make no single slope. The squeezed side alone gives a dE/d ln V of 3.19 eV and the stretched side 2.61, and neither counts as a result."]}, "run_times": {"this_property": ["r²SCAN relaxation in a fixed cell, 9 runs (16 atoms, 120 k-points): from 30 s (4 steps) to 60 s (7 steps) on 16 vCPUs (AMD EPYC), summing to 6.8 min.", "r²SCAN single point with band energies, 3 runs (16 atoms): from 10 s (36 k-points, bands at 50 k-points) to 12 s (32 k-points, bands at 43 k-points) on 16 vCPUs (AMD EPYC), summing to 33 s.", "Together these used 1.9 vCPU-hours."]}}